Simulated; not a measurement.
{"title": "Sn in place of Ge, by its depth in Cl-covered Ge(001)-2×1", "sort": "surface segregation", "process": "epitaxy on Ge from the vapour, or its doping, pretreatment or contamination", "equation": "Sn (deep) + Ge (shallow) → Sn (shallow) + Ge (deep)", "surface": "Cl-covered Ge(001)-2×1: rows of dimers, four to a cell. Each dangling bond bears Cl.", "series": [{"series": "surface segregation, as the dopant changes (crystal: Ge; face: (001)-2×1; cover: Cl; in a cell of four dimers)", "what_changes": "the dopant", "here": "Sn"}, {"series": "surface segregation, as the crystal changes (dopant: Sn; face: (001)-2×1; cover: Cl)", "what_changes": "the crystal", "here": "Ge, in a cell of four dimers"}, {"series": "surface segregation, as the cover changes (dopant: Sn; crystal: Ge; face: (001)-2×1; in a cell of four dimers)", "what_changes": "the cover", "here": "Cl"}, {"series": "surface segregation, as the face changes (dopant: Sn; crystal: Ge; cover: Cl)", "what_changes": "the face", "here": "(001)-2×1, in a cell of four dimers"}], "method": {"slab": "The slab has 14 atomic layers, and was built at the bulk's r²SCAN+rVV10 lattice constants. Its lowest two layers are held, as is the underside's ending of H. The top's reconstruction and cover were chosen, and weren't tested against others. The dopant was relaxed from the lattice's sites. No other form, such as an interstitial, was searched for. For this record DFT relaxed all but the 32 held atoms of the slab's 136 (SnGe₁₁₁H₁₆Cl₈), in a periodic cell of 11.31 by 11.31 Å at 90° (1.28 nm²) that is 35 Å high.", "dft": "Plane-wave PAW DFT in our DFT code, with a cutoff of 510 eV (around which the plane waves fade out), a 2×2 mesh of k-points shifted from Γ by 0.5 and 0.5 of a step, Gaussian smearing of 0.02 eV and a dipole correction. Structures were converged on r²SCAN+rVV10's own forces, to 0.03 eV/Å unless a doubt says otherwise, by our optimiser, in which a learned potential only chooses the next point. Each energy is then a single point with a search for lower electronic states, magnetic ones included. The values in HSE06-D3(BJ), rev-vdW-DF2 and RPBE are such single points on r²SCAN+rVV10's structures, and not those methods' own minima or saddles. RPBE has no dispersion term, so can put a state that dispersion binds, as it does a large adsorbed molecule, far too high.", "search": "Each slab was relaxed by DFT from the built lattice, with no search for rebuilt forms, so a lower form may exist."}, "known_errors": ["This sort of step missed our check against measurements. Against 6 measured segregation enthalpies on Si(001) and Ge(001), r²SCAN+rVV10 was off by 0.29 eV on average (53% of their mean size), and too low in 4. On the same structures the error was 0.30 eV (53%) in HSE06-D3(BJ), 0.26 eV (47%) in rev-vdW-DF2, 0.28 eV (51%) in RPBE. Of 9 differences over 0.3 eV between those cases, r²SCAN+rVV10 had the right sign in 8, and was off by 0.39 eV (72%) on average. The references are all one laboratory's, from growth that may not have reached equilibrium, and no compound was checked.", "On our structures, mostly of non-metals, VASP's single points repeated 133 of r²SCAN+rVV10's barriers to 0.008 eV on average (1% of their mean size), and 159 reaction energies to 0.012 eV (1%). A finer k-mesh moved such values by under 0.01 eV on average (under 1%), and by 0.17 eV at most.", "Segregation energies can depend more on the k-mesh than that average, where the dopant gives a carrier. A dopant can also give its carrier to the surface's own states, and its energy then needn't have levelled off by the deep reference's layer.", "Energies are electronic ones, extrapolated to no smearing, with no zero-point, thermal or entropy terms and no spin–orbit coupling. They hold for this slab and coverage, and the slab's size wasn't varied for this case."], "values": [{"quantity": "segregation energy to the top atomic layer", "definition": "The neutral slab's energy with the Sn atom there, less that with it in the ninth atomic layer, so it's negative where the shallower site is favoured. There is one Sn atom to 128 Å² of the face, so neither state is the dilute bulk's. In a covered site the Sn atom starts bonded to that site's Cl.", "eV": {"r²SCAN+rVV10": -0.27, "HSE06-D3(BJ)": -0.22, "rev-vdW-DF2": -0.25, "RPBE": -0.26}, "agreement": "The slab's 3 methods with dispersion agree on the sign, and span 0.05 eV, or 19% of r²SCAN+rVV10's value. RPBE, without dispersion, has the same sign as r²SCAN+rVV10."}, {"quantity": "segregation energy to the second atomic layer", "definition": "As for the value before, at this site.", "eV": {"r²SCAN+rVV10": -0.04, "HSE06-D3(BJ)": -0.02, "rev-vdW-DF2": -0.03, "RPBE": -0.01}, "agreement": "The slab's 3 methods with dispersion agree on the sign, and span 0.02 eV."}, {"quantity": "segregation energy to the third atomic layer (between the dimer rows)", "definition": "As for the value before, at this site.", "eV": {"r²SCAN+rVV10": -0.18, "HSE06-D3(BJ)": -0.17, "rev-vdW-DF2": -0.14, "RPBE": -0.13}, "agreement": "The slab's 3 methods with dispersion agree on the sign, and span 0.04 eV, or 22% of r²SCAN+rVV10's value. RPBE, without dispersion, has the same sign as r²SCAN+rVV10."}, {"quantity": "segregation energy to the third atomic layer (under a dimer row)", "definition": "As for the value before, at this site.", "eV": {"r²SCAN+rVV10": 0.05, "HSE06-D3(BJ)": 0.07, "rev-vdW-DF2": 0.03, "RPBE": 0.04}, "agreement": "The slab's 3 methods with dispersion agree on the sign, and span 0.04 eV. RPBE, without dispersion, has the same sign as r²SCAN+rVV10."}, {"quantity": "segregation energy to the fourth atomic layer (between the dimer rows)", "definition": "As for the value before, at this site.", "eV": {"r²SCAN+rVV10": -0.12, "HSE06-D3(BJ)": -0.12, "rev-vdW-DF2": -0.1, "RPBE": -0.1}, "agreement": "The slab's 3 methods with dispersion agree on the sign, and span 0.02 eV, or 17% of r²SCAN+rVV10's value. RPBE, without dispersion, has the same sign as r²SCAN+rVV10."}, {"quantity": "segregation energy to the fourth atomic layer (under a dimer row)", "definition": "As for the value before, at this site.", "eV": {"r²SCAN+rVV10": 0.09, "HSE06-D3(BJ)": 0.1, "rev-vdW-DF2": 0.07, "RPBE": 0.07}, "agreement": "The slab's 3 methods with dispersion agree on the sign, and span 0.03 eV. RPBE, without dispersion, has the same sign as r²SCAN+rVV10."}, {"quantity": "segregation energy to the sixth atomic layer", "definition": "As for the value before, at this site.", "eV": {"r²SCAN+rVV10": -0.01, "HSE06-D3(BJ)": -0.01, "rev-vdW-DF2": -0.01, "RPBE": -0.01}, "agreement": "The slab's 3 methods with dispersion agree on the sign, and span 0.00 eV."}], "states": {"about": "All of these are r²SCAN+rVV10's, unless a key names another method. An atom's number is its place in the cell, and a bonded neighbour is any atom within about 1.3 times the sum of the covalent radii, which at a saddle can be a mere contact. Bader's charges are left out where their basins were doubtful, and on a slab with covalent bonds between like atoms, where their signs can mislead. Löwdin's are on another scale, and are too positive by the electrons that their orbitals miss, as their mean shows. A slab's gap and edges are those of the whole thin slab at its k-points, surface states and underside included, so they aren't the material's own. Those points omit Γ, so they can overstate even the slab's gap, and serve only to compare states. The dipole is the whole cell's, and is positive where its positive end is on top.", "each": [{"state": "Sn in the top atomic layer", "formula": "SnGe₁₁₁H₁₆Cl₈", "forms_relaxed_by_dft": 1, "bonded_neighbours_Å": {"Sn6": "Cl135 2.33, Ge13 2.62, Ge12 2.62, Ge8 2.69"}, "loewdin_charges_e": {"Sn6": 0.58, "mean of all atoms": 0.03}, "gap_eV": {"r²SCAN+rVV10": 0.99, "HSE06-D3(BJ)": 1.36}, "band_edges_from_the_vacuum_eV": {"r²SCAN+rVV10": {"highest_filled": -6.18, "lowest_empty": -5.2}, "HSE06-D3(BJ)": {"highest_filled": -6.41, "lowest_empty": -5.06}}, "dipole_e_Å": -1.06, "positions_Å": "Sn6 6.16 6.16 25.44; Ge8 8.06 8.06 25.28; Ge12 7.16 4.24 23.97; Ge13 4.24 7.16 23.97; Cl135 5.61 5.61 27.63"}, {"state": "Sn in the second atomic layer", "formula": "SnGe₁₁₁H₁₆Cl₈", "forms_relaxed_by_dft": 1, "bonded_neighbours_Å": {"Sn12": "Ge4 2.60, Ge6 2.60, Ge20 2.60, Ge22 2.63"}, "loewdin_charges_e": {"Sn12": 0.23, "mean of all atoms": 0.03}, "gap_eV": {"r²SCAN+rVV10": 0.99, "HSE06-D3(BJ)": 1.36}, "band_edges_from_the_vacuum_eV": {"r²SCAN+rVV10": {"highest_filled": -6.14, "lowest_empty": -5.16}, "HSE06-D3(BJ)": {"highest_filled": -6.37, "lowest_empty": -5.02}}, "dipole_e_Å": -1.02, "positions_Å": "Ge4 9.15 3.31 25.37; Ge6 6.14 6.32 25.37; Sn12 7.08 4.25 24.12; Ge20 5.58 2.75 22.60; Ge22 8.50 5.67 22.43"}, {"state": "Sn in the third atomic layer (between the dimer rows)", "formula": "SnGe₁₁₁H₁₆Cl₈", "forms_relaxed_by_dft": 1, "bonded_neighbours_Å": {"Sn20": "Ge9 2.59, Ge12 2.59, Ge26 2.61, Ge27 2.61"}, "loewdin_charges_e": {"Sn20": 0.28, "mean of all atoms": 0.03}, "gap_eV": {"r²SCAN+rVV10": 0.99, "HSE06-D3(BJ)": 1.36}, "band_edges_from_the_vacuum_eV": {"r²SCAN+rVV10": {"highest_filled": -6.13, "lowest_empty": -5.14}, "HSE06-D3(BJ)": {"highest_filled": -6.36, "lowest_empty": -5.0}}, "dipole_e_Å": -1.02, "positions_Å": "Ge9 4.10 1.27 24.08; Ge12 7.22 4.39 24.09; Sn20 5.66 2.83 22.72; Ge26 7.13 1.35 21.15; Ge27 4.18 4.30 21.15"}, {"state": "Sn in the third atomic layer (under a dimer row)", "formula": "SnGe₁₁₁H₁₆Cl₈", "forms_relaxed_by_dft": 1, "bonded_neighbours_Å": {"Sn22": "Ge28 2.57, Ge30 2.57, Ge12 2.62, Ge14 2.62"}, "loewdin_charges_e": {"Sn22": 0.22, "mean of all atoms": 0.03}, "gap_eV": {"r²SCAN+rVV10": 0.94, "HSE06-D3(BJ)": 1.31}, "band_edges_from_the_vacuum_eV": {"r²SCAN+rVV10": {"highest_filled": -6.16, "lowest_empty": -5.22}, "HSE06-D3(BJ)": {"highest_filled": -6.38, "lowest_empty": -5.08}}, "dipole_e_Å": -1.05, "positions_Å": "Ge12 7.06 4.23 24.13; Ge14 9.91 7.08 24.13; Sn22 8.49 5.66 22.46; Ge28 9.97 4.17 20.98; Ge30 7.00 7.14 20.98"}, {"state": "Sn in the fourth atomic layer (between the dimer rows)", "formula": "SnGe₁₁₁H₁₆Cl₈", "forms_relaxed_by_dft": 1, "bonded_neighbours_Å": {"Sn27": "Ge38 2.60, Ge35 2.60, Ge21 2.60, Ge20 2.60"}, "loewdin_charges_e": {"Sn27": 0.26, "mean of all atoms": 0.03}, "gap_eV": {"r²SCAN+rVV10": 0.99, "HSE06-D3(BJ)": 1.36}, "band_edges_from_the_vacuum_eV": {"r²SCAN+rVV10": {"highest_filled": -6.14, "lowest_empty": -5.15}, "HSE06-D3(BJ)": {"highest_filled": -6.37, "lowest_empty": -5.01}}, "dipole_e_Å": -1.03, "positions_Å": "Ge20 5.73 2.75 22.77; Ge21 2.76 5.73 22.77; Sn27 4.24 4.24 21.24; Ge35 2.79 2.79 19.65; Ge38 5.70 5.70 19.65"}, {"state": "Sn in the fourth atomic layer (under a dimer row)", "formula": "SnGe₁₁₁H₁₆Cl₈", "forms_relaxed_by_dft": 1, "bonded_neighbours_Å": {"Sn30": "Ge38 2.57, Ge22 2.57, Ge40 2.57, Ge24 2.57"}, "loewdin_charges_e": {"Sn30": 0.26, "mean of all atoms": 0.03}, "gap_eV": {"r²SCAN+rVV10": 0.95, "HSE06-D3(BJ)": 1.32}, "band_edges_from_the_vacuum_eV": {"r²SCAN+rVV10": {"highest_filled": -6.16, "lowest_empty": -5.2}, "HSE06-D3(BJ)": {"highest_filled": -6.38, "lowest_empty": -5.06}}, "dipole_e_Å": -1.04, "positions_Å": "Ge22 8.57 5.58 22.52; Ge24 5.58 8.57 22.52; Sn30 7.07 7.07 21.06; Ge38 5.55 5.55 19.66; Ge40 8.60 8.60 19.66"}, {"state": "Sn in the sixth atomic layer", "formula": "SnGe₁₁₁H₁₆Cl₈", "forms_relaxed_by_dft": 1, "bonded_neighbours_Å": {"Sn44": "Ge52 2.58, Ge36 2.58, Ge38 2.58, Ge54 2.59"}, "loewdin_charges_e": {"Sn44": 0.26, "mean of all atoms": 0.03}, "gap_eV": {"r²SCAN+rVV10": 0.96, "HSE06-D3(BJ)": 1.33}, "band_edges_from_the_vacuum_eV": {"r²SCAN+rVV10": {"highest_filled": -6.14, "lowest_empty": -5.18}, "HSE06-D3(BJ)": {"highest_filled": -6.37, "lowest_empty": -5.04}}, "dipole_e_Å": -1.03, "positions_Å": "Ge36 8.53 2.72 19.82; Ge38 5.55 5.70 19.82; Sn44 7.05 4.22 18.32; Ge52 5.58 2.75 16.79; Ge54 8.56 5.73 16.86"}, {"state": "Sn in the ninth atomic layer", "formula": "SnGe₁₁₁H₁₆Cl₈", "forms_relaxed_by_dft": 1, "bonded_neighbours_Å": {"Sn70": "Ge59 2.58, Ge77 2.58, Ge76 2.58, Ge62 2.59"}, "loewdin_charges_e": {"Sn70": 0.26, "mean of all atoms": 0.03}, "gap_eV": {"r²SCAN+rVV10": 0.96, "HSE06-D3(BJ)": 1.33}, "band_edges_from_the_vacuum_eV": {"r²SCAN+rVV10": {"highest_filled": -6.14, "lowest_empty": -5.19}, "HSE06-D3(BJ)": {"highest_filled": -6.37, "lowest_empty": -5.04}}, "dipole_e_Å": -1.03, "positions_Å": "Ge59 4.17 4.17 15.56; Ge62 7.15 7.15 15.60; Sn70 5.67 5.67 14.09; Ge76 7.15 4.18 12.59; Ge77 4.18 7.15 12.59"}]}, "run_times": ["r²SCAN+rVV10 relaxation in our DFT code, with the learned potential PET-MAD choosing the steps, 8 runs (136 atoms): 143 to 599 s each on 16 vCPUs (AMD EPYC, Intel Xeon).", "r²SCAN+rVV10 single point in our DFT code, with a search for lower electronic states, 8 runs (136 atoms): 403 to 1,807 s each on 16 vCPUs (AMD EPYC, AMD EPYC 9755, Intel Xeon).", "rev-vdW-DF2 single point in our DFT code, with a search for lower electronic states, 8 runs (136 atoms): 342 to 634 s each on 16 vCPUs (AMD EPYC, Intel Xeon).", "RPBE single point in our DFT code, with a search for lower electronic states, 8 runs (136 atoms): 332 to 878 s each on 16 vCPUs (AMD EPYC, Intel Xeon).", "HSE06-D3(BJ) single point in our DFT code, with a search for lower electronic states, 8 runs (136 atoms): 38 to 48 s each on one H100."]}